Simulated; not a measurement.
{"formula": "ScAsO4", "space_group": "I4_1/amd", "property": "point defect", "of": {"defect": "Pm on Sc's site"}, "method": {"name": "r²SCAN supercell at one k-point, searched from several starting structures in PBEsol, relaxed in VASP, given its energies by single points in our DFT code, corrected for its size, and set against HSE06's band edges, with the 4f electrons of Pm held in the core, as many as Pm³⁺ has", "program": "VASP 6.6.1 for the supercells' structures, with our DFT code for their energies, our DFT code for the band edges and the permittivity, and pydefect 0.10.1 for the correction", "known_error": "This sort of defect wasn't checked systematically, but donors' levels deeper than 0.1 eV were 0.4 eV from measured ones on average, and anion vacancies' 0.6 eV; any level at which the 4f shell of Pm gains or loses an electron is missing, and so is any charge that needs one; formation energies were 0.5 eV off for Schottky and Frenkel pairs, nearly all in halides, and a like calculation of neutral oxygen vacancies was 0.8 eV off. All those tests but the oxygen vacancies' had VASP's energies for the supercells, and not our DFT code's. The cells weren't relaxed again in our DFT code, which would usually change the energies only slightly."}, "notes": ["Charges from +2 to −2 were calculated, in a supercell of 72 atoms whose images lie 9.5 Å apart. There, at one mean-value k-point, away from Γ, VASP relaxed 16 defect structures with PBEsol, and then, with r²SCAN, the best at each charge that the defect held. A relaxation stops, often at its first step in the second functional, once it is predicted to gain under 4 meV more in the first or 8 meV in the second, and that gain is counted. One that runs out of steps may have up to 50 meV left. The size correction (after Kumagai and Oba) uses a static permittivity of 11.9 to 14.4 by axis.", "The 4f electrons of Pm are held in the core, so any band edge, level or trapping that they would bring is left out.", "O₂ is taken as no richer than at 1000 K and 1 bar, and all else is at 0 K.", "An electron that might trap itself beside it wasn't sought. Only the nearest neighbours are listed, so longer bonds may be left out. HSE06 often makes so wide a gap too narrow, by a few tenths of an eV or, in the widest, by over 2 eV, so levels may lie further from one edge or both than is given, and one just inside the true gap may be missed. The edges' error also passes into the formation energies of charged states, and of those with a shallow or localised carrier.", "The remaining notes are on the crystal's structure and ground state.", "The gap in r²SCAN is typically 20 to 30% too narrow, by our tests."], "caution": "Some of these results are doubtful; see the notes after them.", "structure": {"origin_choice": 2, "cell": {"a": 6.725, "c": 6.119}, "sites": [["Sc", "4a", 0, 0.75, 0.125], ["As", "4b", 0, 0.25, 0.375], ["O", "16h", 0, 0.0631, 0.1918]], "relaxed_in": "r²SCAN", "starting_structure": "a calculated one from the Materials Project"}, "values": {"host_band_gap_eV": 6.0, "stable_charges": [0], "further_charges_may_be_stable": true, "transition_levels": [], "formation_energy_with_fermi_level_at_valence_band_top_eV": {"0": 0.76}, "formation_energy_with_fermi_level_in_mid_gap_eV": 0.76, "growth_for_these_energies": {"favours_the_defect": "most", "chemical_potentials_from_elements_at_0_K_eV": {"Pm": -9.64, "Sc": -8.95}, "in_equilibrium_with": ["solid PmAsO₄ (structure by analogy)"]}}, "ground_state": {"method": "r²SCAN", "program": "our DFT code", "energy_above_hull_meV_per_atom": 0, "magnetic_order": "none"}, "notes_on_the_results": {"notes": ["Aligned by the mean electrostatic potential, HSE06's valence-band top lies 0.81 eV below r²SCAN's, and its conduction-band bottom 0.51 eV above r²SCAN's, whose gap is 4.69 eV with the supercell's settings. Unless it is said below, a deep level stays put while those edges move, so its depth changes by that edge's shift.", "The formation energies and levels are from single points in our DFT code with r²SCAN, at the same k-point, on the structures that VASP relaxed: the perfect cell's and the defect's at charges of 0, −1 and −2, and also as the trapped hole distorts it. The elements' energies are our DFT code's too, as the chemical potentials are. The structures, the spins, the orbitals that decide which states count and the relaxation that follows a capture are VASP's. So are r²SCAN's own gap and band edges above, and the energy by which the perfect crystal traps a carrier, which therefore compares only roughly with the energies here. Our DFT code holds the 4f electrons of Pm in the core too, with an f projector that was set by agreement with VASP.", "At a charge of 0, it has 8 O at 2.28 to 2.43 Å, where Sc had 8 O at 2.15 to 2.31 Å. At a charge of −2, it has 8 O at 2.28 to 2.50 Å, where Sc had 8 O at 2.15 to 2.31 Å. At a charge of +1 the defect has the localised hole. It is shared by two O, which close from 2.80 to 2.24 Å and hold 46% and 36% of its orbital.", "The following capture's numbers are only for information, and aren't settled, since the energy of one of its two charges isn't. At a charge of −2 the defect can capture a hole from the valence-band top, which frees 4.42 eV. The atoms then move, by 2.9 amu^½ Å in mass-weighted distance, and give 1.23 eV to phonons, so the emission peaks at 3.19 eV. Of that relaxation, 0.19 eV is the correction for the cell's size, mostly for the ions' polarisation beyond it. The motion and its forces are only those within the cell. By the forces that set off that motion, the phonons' mean energy is 61 meV, and so the Huang–Rhys factor is 20. That makes the band 0.65 eV wide at half its height in the cold, and 0.71 eV at 300 K. The two states' parabolas cross 2.1 eV up, which is the classical barrier to capture without light. Any error in HSE06's gap passes into these energies. This capture is at the level (−1/−2), 4.42 eV above the valence-band top and 1.58 eV below the conduction-band bottom. That isn't among the levels above, since the state at a charge of −1 misses being stable by 0.44 eV where it comes nearest. In that state, with one unpaired electron and 81% of the atoms' spin on one As and two O, it has 8 O at 2.28 to 2.47 Å, where Sc had 8 O at 2.15 to 2.31 Å.", "At a charge of −2, but for the move of the conduction-band bottom to HSE06's, electrons are bound hardly more deeply than in the perfect crystal, if at all, and may lie on the host. So that charge isn't counted. A hole traps itself beside it by 0.61 eV, and in the perfect crystal by 0.54 eV, both by VASP, so the defect hardly binds it, and the energy and levels at a charge of +1 aren't counted. Whether a charge more negative than 0 is stable isn't known, since that turns on an energy that this method can't give.", "These numbers aren't settled, and are only for information. With the Fermi level at the valence-band top, the formation energy came out at 0.15 eV at a charge of +1, 6.06 eV at −1 and 10.48 eV at −2. A localised carrier's energy is from an orbital of the distorted cell without it, and moves with its band edge from r²SCAN to HSE06. Counted from the valence-band top, the runs put the level (+1/0) at 0.60 eV and the level (0/−2) at 4.86 eV."]}, "run_times": {"this_property": ["Our DFT code, r²SCAN single point, 2 runs: 9 s (12 atoms, 4×4×4 k-mesh) and 19 s (72 atoms, 1 k-point) on 4 vCPUs (Intel Xeon).", "Our DFT code, r²SCAN single point, 4 runs (72 atoms, 1 k-point): from 30 s to 66 s (spin-polarised, charged cell) on 16 vCPUs (Intel Xeon), summing to 2.9 min.", "Our DFT code, HSE06 single point with band energies (12 atoms, 32 k-points, bands at 1 k-point): 15 s on 16 vCPUs (AMD EPYC).", "Our DFT code, r²SCAN single point with band energies, 2 runs (12 atoms, 5×5×5 k-mesh): 7 s (bands at 4 k-points) and 9 s (bands at 16 k-points) on 4 vCPUs.", "Our DFT code, r²SCAN DFPT Γ-point phonons, permittivity and Born charges with their ground state (12 atoms, 4×4×4 k-mesh, further k-points of its own for the field's response): 42 s on 4 vCPUs (Intel Xeon 6975P-C).", "pydefect, finite-size charge corrections, 23 runs: 2 to 4 s each on 4 vCPUs, summing to 50 s.", "Its runs, timed or not, include those on the perfect crystal, and any on an element, but not those behind its hull of competing phases."]}}